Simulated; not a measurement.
{"formula": "LiBi(BO3)2", "space_group": "R-3", "property": "effective masses", "method": {"name": "r²SCAN without spin–orbit coupling or phonons, as the bare bands' conductivity masses, averaged over each edge's carriers at 300 K", "program": "The DFT code and BoltzTraP2 26.3.1", "known_error": "We have no test on bands as narrow as its holes', whose masses depend strongly on the functional, and whose real carriers often hop as small polarons, while in our tests the electrons' masses of 12 semiconductors were 8% off HSE06's."}, "notes": ["A carrier's mass is the harmonic mean over directions.", "The distance to the next band is the least at one k-point, among the states within 0.1 eV of the edge.", "Spin–orbit coupling on its heavy atoms can change the masses markedly.", "Coordinates of k are in the reciprocal axes of the conventional cell.", "The remaining notes are on the crystal's structure and ground state.", "The gap in r²SCAN is typically 20 to 30% too narrow, by our tests."], "caution": "Some of these results are doubtful; see the notes after them.", "structure": {"cell": {"a": 4.799, "c": 15.328}, "sites": [["Li", "3a", 0, 0, 0], ["Bi", "3b", 0, 0, 0.5], ["B", "6c", 0, 0, 0.2461], ["O", "18f", -0.001, 0.2861, 0.7529]], "relaxed_in": "r²SCAN", "starting_structure": "a calculated one from the Alexandria database"}, "values": {"electron_mass_mₑ": 1.3, "electron_masses_by_direction_mₑ": {"in the ab plane": 0.85, "along c": 49}, "electron_density_of_states_mass_mₑ": 2.3, "effective_density_of_conduction_states_at_300_K_per_cm3": 8.7e+19, "conduction_bottom_at": "zone-boundary point k = (0, 0, 1.5)", "distance_to_the_next_conduction_band_eV": "over 5", "hole_mass_mₑ": 3.0, "hole_masses_by_direction_mₑ": {"in the ab plane": 2.1, "along c": 16}, "hole_density_of_states_mass_mₑ": 16, "effective_density_of_valence_states_at_300_K_per_cm3": 1.5e+21, "valence_top_at": "near k = (0.24, 0.31, 0)", "distance_to_the_next_valence_band_eV": 0.0}, "ground_state": {"method": "r²SCAN", "program": "dft", "energy_above_hull_meV_per_atom": 60, "magnetic_order": "none"}, "notes_on_the_results": {"notes": ["Electrons, whose edge lies at the zone-boundary point k = (0, 0, 1.5): 0.85 mₑ in the ab plane and 48.6 along c, with a harmonic mean of 1.27. Their density-of-states mass, with all bands and valleys, is 2.30 mₑ. At the edge's own wavevector, the next band lies 5.85 eV higher. Among the states within 0.1 eV of the edge, that vertical distance falls to about 5.34 eV.", "HSE06 puts the valence top near k = (0.19, 0.36, 0.43), so the holes' masses may differ from these.", "The remaining notes are on the crystal's structure and ground state.", "Learned potentials relaxed some other structures of this formula and put them higher, and DFT didn't calculate them, so one may still be lower."]}, "run_times": {"this_property": ["r²SCAN single point with band energies, 2 runs (10 atoms, 100 k-points): 5 s (bands at 1 k-point) and 7 s (bands at 114 k-points) on 4 vCPUs (Intel Xeon).", "r²SCAN single point with band energies, 4 runs (10 atoms, 100 k-points): from 6 s to 12 s (both of those: bands at 320 k-points) on 16 vCPUs (Intel Xeon), summing to 32 s.", "BoltzTraP2, band interpolation and Boltzmann transport (10 atoms, 4 bands, 625 irreducible k-points): 13 s on 4 vCPUs (AMD EPYC).", "Together these used 10 vCPU-minutes."]}}